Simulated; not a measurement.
{"formula": "KAgRe2O8", "space_group": "C2/m", "property": "Bader charges", "method": {"name": "r²SCAN, with Bader's analysis of the density", "program": "our DFT code", "known_error": "In our tests on over 100 crystals, our DFT code's and VASP's mean charges of an element differed by 0.01 e in the median, and by about 0.3 e at most, in perchlorates, where our DFT code's match a calculation with all the electrons."}, "notes": ["A Bader charge is not an oxidation state: in a salt it's usually smaller, and in an alloy it also counts how the atoms share the space.", "Our own script averages the atoms' charges, and gives any maximum of the density on a bond between two like atoms of a non-metal or metalloid to those atoms.", "The values leave out spin–orbit coupling.", "The remaining notes are on the crystal's structure and ground state.", "r²SCAN puts Cu's and Ag's filled d levels too high, so such a compound's gap is typically 0.8 to 1.5 eV too narrow, and can close."], "structure": {"cell": {"a": 10.792, "b": 5.8, "c": 6.795, "beta": 111.9}, "sites": [["K", "2a", 0, 0, 0], ["Ag", "2d", 0, 0.5, 0.5], ["Re", "4i", 0.2113, 0, 0.6837], ["O", "4i", 0.1611, 0, 0.4105], ["O", "4i", 0.3836, 0, 0.7936], ["O", "8j", 0.1452, 0.241, 0.7609]], "relaxed_in": "r²SCAN", "starting_structure": "a calculated one from the Alexandria database"}, "values": {"mean_charges_e": {"K": 0.91, "Ag": 0.81, "Re": 2.9, "O": -0.94}, "mean_basin_volumes_Å3": {"K": 20.7, "Ag": 18.8, "Re": 11.6, "O": 16.8}}, "ground_state": {"method": "r²SCAN", "program": "our DFT code", "energy_above_hull_meV_per_atom": 48, "magnetic_order": "none"}, "run_times": {"this_property": ["Our DFT code, r²SCAN single point with Bader charges (12 atoms, 196 k-points): 34 s on 4 vCPUs (Intel Xeon)."]}}